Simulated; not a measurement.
{"formula": "AcFeN3", "space_group": "C2/m", "property": "relaxed structure and formation energy", "method": {"name": "r²SCAN", "program": "dft", "known_error": "On compounds other than oxides and halides in our tests, it missed measured formation enthalpies by 0.06 eV per atom and volumes by 1.6% on average."}, "notes": ["A learned potential took the relaxation's first steps, and DFT finished it. No distortion of lower symmetry was looked for, except any that an order of spins or orbitals brings, so the crystal may be unstable against one.", "The values with spin–orbit coupling rest on a further run, with no atom moved and the spins started along c. All the others leave it out.", "The hull is built from a list of measured and predicted phases of these elements, in the same method. Most of those were relaxed by a learned potential and then loosely by DFT, which in a few left the potential's cell as it was.", "In our tests the cohesive energies of 22 transition metals missed by 0.4 eV per atom on average, and a compound carries its elements' errors in proportion.", "A label such as N1 counts that element's sites, in the structure's order.", "The formation energy is relative to ferromagnetic bcc Fe, fcc Ac and N₂ molecules.", "Our list of phases has no other structure of this formula, so none was compared.", "Actinium has no stable isotope, so this crystal is radioactive.", "Its gap is called direct or indirect in the zone of the magnetic cell, which is twice as large as the crystal's primitive cell and folds its bands.", "r²SCAN can choose the wrong magnetic order, or give one to a crystal that really has none."], "caution": "Some of these results are doubtful; see the notes after them.", "structure": {"cell": {"a": 11.041, "b": 4.203, "c": 7.456, "beta": 99.78}, "sites": [["Fe", "4i", 0.0372, 0, 0.1523], ["Ac", "4i", 0.3234, 0, 0.2234], ["N", "4i", 0.1014, 0, 0.376], ["N", "4i", 0.128, 0, 0.9653], ["N", "4i", 0.1538, 0, 0.5306]], "relaxed_in": "r²SCAN", "before_relaxation": {"source": "a calculated one from the Alexandria database", "space_group": "C2/m", "cell": {"a": 10.817, "b": 4.225, "c": 7.486, "beta": 99.79}, "sites": [["Fe", "4i", 0.0361, 0, 0.1505], ["Ac", "4i", 0.3278, 0, 0.2278], ["N", "4i", 0.0994, 0, 0.3726], ["N", "4i", 0.1274, 0, 0.9694], ["N", "4i", 0.1533, 0, 0.528]]}}, "values": {"formation_energy_eV_per_atom": -0.592, "energy_above_hull_meV_per_atom": 163, "cohesive_energy_eV_per_atom": 5.1, "band_gap_eV": 1.18, "gap_is_direct": false, "least_direct_gap_eV": 1.2, "density_g_per_cm3": 6.33, "volume_Å3_per_atom": 17.05, "magnetic_order": "antiferromagnetic", "kind_of_order_is_decided_in_this_method": true, "net_moment_μB_per_formula_unit": 0.0, "formation_energy_with_spin_orbit_eV_per_atom": -0.589, "band_gap_with_spin_orbit_eV": 1.17, "dimensions_of_bonding": 3, "is_polar": false, "nearest_neighbours_Å": {"N–N": 1.2, "Fe–N": 1.7, "Ac–N": 2.63}, "neighbours": {"Fe": "3 N (1 at 1.70, 1 at 1.85 and 1 at 1.88 Å), 1 Fe at 2.28 Å and 3 Ac (1 at 3.12 and 2 at 3.27 Å) [FeN₃ trigonal plane]", "Ac": "7 N at 2.63 to 3.20 Å, 3 Fe (1 at 3.12 and 2 at 3.27 Å) and 2 Ac at 4.04 Å [4 more N at 3.63 to 3.73 Å]", "N1": "1 N at 1.20 Å, 1 Fe at 1.70 Å (N–N–Fe 176°) and 1 Ac at 2.87 Å", "N2": "2 Fe at 1.85 and 1.88 Å (75° apart) and 3 Ac (2 at 2.63 and 1 at 2.64 Å)", "N3": "1 N at 1.20 Å and 2 Ac at 2.77 Å"}, "lowest_mixture_of_other_formulas": [{"formula": "AcFeN2", "space_group": "P3_121", "share_of_atoms": 0.8, "formation_energy_eV_per_atom": -0.94, "structure_is_from": "Alexandria"}, {"formula": "N2", "space_group": "Pa-3", "share_of_atoms": 0.2, "formation_energy_eV_per_atom": -0.016, "structure_is_from": "the Materials Project"}], "energy_above_that_mixture_meV_per_atom": 163}, "notes_on_the_results": {"notes": ["Through its 3 N, Fe shares edges with 1 Fe and 1 Ac, and corners with 5 Ac. Through its 7 N, Ac shares edges with 1 Fe and 6 Ac, and corners with 5 Fe.", "In its magnetic order, a distortion strains the crystal by up to 1.0% and shifts atoms by up to 0.03 Å, which is averaged out in the structure that is given.", "Without a U, the gap in r²SCAN of a compound with moments on an open d shell can be several times too narrow."]}, "run_times": {"relaxation_and_ground_state": ["The learned potential PET-OMat, first guess at the structure, which DFT may not use (10 atoms): 9 s on 4 vCPUs (AMD EPYC).", "r²SCAN single point, 8 runs (10 atoms): from 14 s (120 k-points, light settings) to 61 s (120 k-points, spin-polarised, light settings) on 4 vCPUs, summing to 5.3 min.", "r²SCAN single point, 21 runs (spin-polarised): from 8 s (20 atoms, 60 k-points, light settings) to 2.0 min (20 atoms, 144 k-points) on 16 vCPUs, summing to 13 min.", "r²SCAN relaxation, 7 runs: from 73 s (10 atoms, 60 k-points, spin-polarised, 8 steps) to 9.1 min (20 atoms, 60 k-points, spin-polarised, 12 steps) on 16 vCPUs (Intel Xeon), summing to 27 min.", "r²SCAN single point with band energies, 4 runs (20 atoms, spin-polarised): from 17 s (24 k-points, bands at 14 k-points) to 2.9 min (144 k-points, bands at 131 k-points) on 16 vCPUs, summing to 6.5 min.", "r²SCAN+SOC single point with band energies (20 atoms, 24 k-points, bands at 14 k-points): 5.0 min on 16 vCPUs (Intel Xeon).", "Together these used 14 vCPU-hours."]}}